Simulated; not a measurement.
{"formula": "NiAuIn2", "space_group": "Imm2", "property": "Bader charges", "method": {"name": "r²SCAN, with Bader's analysis of the density", "program": "our DFT code", "known_error": "In our tests on over 100 crystals, our DFT code's and VASP's mean charges of an element differed by 0.01 e in the median, and by about 0.3 e at most, in perchlorates, where our DFT code's match a calculation with all the electrons."}, "notes": ["Sites are numbered by element in the order of the structure's list, and are given only where an element's atoms differ by 0.05 e or more.", "A Bader charge is not an oxidation state: in a salt it's usually smaller, and in an alloy it also counts how the atoms share the space.", "Our own script averages the atoms' charges, and gives any maximum of the density on a bond between two like atoms of a non-metal or metalloid to those atoms.", "Electrons between the atoms, as in an electride, count as an atom's unless the density has a maximum there.", "The values leave out spin–orbit coupling."], "structure": {"cell": {"a": 2.942, "b": 4.282, "c": 11.853}, "sites": [["Ni", "2a", 0, 0, 0], ["Au", "2b", 0, 0.5, 0.3045], ["In", "2a", 0, 0, 0.4773], ["In", "2b", 0, 0.5, 0.6881]], "relaxed_in": "r²SCAN", "starting_structure": "a calculated one from the Alexandria database"}, "values": {"mean_charges_e": {"Ni": -0.26, "Au": -0.67, "In": 0.46}, "charges_of_unlike_sites_e": {"In1": 0.42, "In2": 0.5}, "mean_basin_volumes_Å3": {"Ni": 13.7, "Au": 23.0, "In": 19.0}}, "ground_state": {"method": "r²SCAN", "program": "our DFT code", "energy_above_hull_meV_per_atom": 88, "magnetic_order": "none"}, "run_times": {"this_property": ["Our DFT code, r²SCAN single point with Bader charges (4 atoms, 3,072 k-points): 37 s on 4 vCPUs (AMD EPYC)."]}}